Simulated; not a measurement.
{"formula": "BiSeI", "space_group": "Pnma", "property": "relaxed structure and ground state", "method": {"name": "r²SCAN+D3", "program": "dft", "in_general": "The crystal is relaxed with density functional theory in a plane-wave PAW code, using r²SCAN+D3, with spin. That is r²SCAN, a meta-GGA functional, with the D3(BJ) correction for dispersion forces. DFT starts from a learned potential's guess (PET-MAD or PET-OMat) where that lies near the starting structure, and from the starting structure too where the guess goes far. A few collinear magnetic orders are tried wherever a moment survives, and the relaxation keeps the starting symmetry unless such an order lowers it. All this is at 0 K, for perfectly ordered crystals, without zero-point energy, spin–orbit coupling or a Hubbard U. D3 adds an attraction between pairs of atoms, whose strength goes by their elements and their numbers of neighbours. It is used with Becke–Johnson damping and without its three-body term. D4 has one, but its pair terms differ too, since they depend on charges and have other fitted numbers. In the binding between layers, chains or molecules, that difference outweighed the triples in about half of 38 crystals that we compared. For some elements the pairs' strength can change abruptly with the number of neighbours, which put steps of up to 75 meV per atom in the energies of their measured crystals as we scaled the cells. Such steps turned up with Cr, Mn, Fe, Co, Ni, Ge, Mo, Tc, Ru, Pd, In, Sn, W, Re, Tl and Pb, though seldom with some of them.", "caveats": ["Spin–orbit coupling, which is left out, may narrow this gap. In our tests on 266 insulators with bismuth, pooled over methods from PBE and r²SCAN to hybrids and G₀W₀, it took 0.45 eV off the gap in the median, and up to 1.7."]}, "values": {"volume_Å3_per_atom": 33.24, "density_g_per_cm3": 6.91, "formation_energy_eV_per_atom": -0.491, "band_gap_eV": 1.85, "least_direct_gap_eV": 1.87, "magnetic_order": "none"}, "structure": {"cell": {"a": 8.816, "b": 4.228, "c": 10.699}, "sites": [["Bi", "4c", 0.1237, 0.25, 0.1288], ["Se", "4c", 0.3313, 0.25, 0.4523], ["I", "4c", 0.0158, 0.25, 0.6742]], "relaxed_in": "r²SCAN+D3", "starting_structure": "a measured one from the Crystallography Open Database", "before_relaxation": {"space_group": "Pnma", "cell": {"a": 8.697, "b": 4.221, "c": 10.574}, "sites": [["Bi", "4c", 0.1285, 0.25, 0.1275], ["Se", "4c", 0.3306, 0.25, 0.4485], ["I", "4c", 0.0149, 0.25, 0.6718]]}}, "measured": ["Measured at an unlisted temperature: a = 8.697 Å, b = 4.221 Å and c = 10.574 Å (Braun and DiSalvo, Acta Crystallographica C, 2000; COD 2010577). The relaxed volume is 2.7% larger. In the measured cell, the relaxed fractional coordinates put every atom within 0.05 Å of its measured place."], "notes_on_the_results": {"notes": ["Relaxed BiSeI: space group Pnma, 12 atoms in the primitive cell, 33.24 Å³ per atom, 6.91 g/cm³", "Neighbours: Bi has 3 Se (1 at 2.72 and 2 at 2.86 Å) and 4 I (2 at 3.23 and 2 at 3.85 Å) [1 more Se at 3.92 Å]. Se has 3 Bi (1 at 2.72 and 2 at 2.86 Å). I has 4 Bi (2 at 3.23 and 2 at 3.85 Å, the nearest two 82° apart).", "The strongest bonds, judged by their lengths, form chains, and the shortest contact between those is Se–I at 3.66 Å.", "Formation energy: −0.491 eV per atom, from rhombohedral Bi (space group R-3m), trigonal Se (space group P3_121) and solid I₂ (space group Cmce).", "Magnetism: no moments survive from a start with parallel spins.", "Band gap (r²SCAN+D3): 1.85 eV, indirect, from a point near k = (0.06, 0, 0.42) to a point near k = (0.3, 0, 0.39). At their nearest, the two edges' k-points lie 0.17 Å⁻¹ apart. The least direct gap is 1.87 eV, at a point near k = (0.28, 0, 0.36). Spin–orbit coupling, which is left out, may narrow this gap. In our tests on 266 insulators with bismuth, pooled over methods from PBE and r²SCAN to hybrids and G₀W₀, it took 0.45 eV off the gap in the median, and up to 1.7. Here k is in the reciprocal axes of the conventional cell."]}, "run_times": {"this_calculation": ["r²SCAN+D3 single point (12 atoms, 30 k-points, spin-polarised): 32 s on 4 vCPUs (AMD EPYC).", "r²SCAN+D3 relaxation (12 atoms, 30 k-points, 9 steps): 45 s on 4 vCPUs (AMD EPYC).", "r²SCAN+D3 relaxation (12 atoms, 108 k-points, 2 steps): 6 s on 16 vCPUs (AMD EPYC).", "r²SCAN+D3 single point with band energies, 3 runs (12 atoms, 36 k-points): from 8 s (bands at 43 k-points) to 14 s (bands at 53 k-points) on 16 vCPUs, summing to 31 s.", "r²SCAN+D3 single point with band energies (12 atoms, 36 k-points, bands at 17 k-points): 16 s on 4 vCPUs (AMD EPYC).", "s-dftd3, D3 dispersion energies at several volumes (12 atoms): 1 s on 4 vCPUs (AMD EPYC).", "Together these used 16 vCPU-minutes."]}}